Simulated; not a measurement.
{"property": "migration barrier of a dopant or an impurity", "host": "TaN", "host_structure": "WC-type", "guest": "H", "defect": "interstitial H", "definition": "The highest point of the lowest path that was found on which the guest can travel without end in at least one direction, counted from the defect's lowest form (a form is a relaxed local minimum). As for diffusion in equilibrium, the path needn't pass through that form, though a guest that starts there has to get out of it first. The guest may take a host atom's site while that atom stays beside it (within 3.3 Å for the lowest form, unless the path has a lower one, and about 4.7 Å on the way). It leaves out the energy to form the defect, and any trapping at others.", "method": "Plane-wave PAW DFT in our DFT code, on the host's r²SCAN lattice, with the supercell fixed and all atoms free. Forms were relaxed from many starts and joined by climbing-image elastic bands, in r²SCAN at 420 eV, in 96 sites with 2×2×2 k-points. In all it took 9 relaxations and 12 bands in r²SCAN. r²SCAN's barrier is from single points on the deciding structures, at 520 eV with 5×5×4 k-points. It has no spin polarisation. There is no zero-point, thermal, spin–orbit or added dispersion term.", "known_errors": "r²SCAN missed 13 measured barriers of H, C, N and O in elemental metals by 0.18 eV on average (at worst 0.60 too high). No compound was checked. The search can miss a lower form or path. A second one, with other random starts and twice the effort, moved 3 of 97 barriers by over 0.1 eV. VASP, on the same structures, came within 0.02 eV of 18 r²SCAN barriers of closed-shell defects in hosts with a gap, on average, and 0.11 at worst.", "migration_barrier_eV": {"r2SCAN": 1.81}, "r2SCAN_barrier_is_for_travel": "along [0 0 1]", "directions": {"about": "These are r²SCAN's as relaxed, and those by extent count from form A. Directions and planes are in the conventional cell, and stand for their equivalents, which together may span more dimensions than one path does. All but the lowest had a lighter search, and so are upper bounds.", "r2SCAN_barriers_by_extent_of_travel_eV": {"along [0 0 1]": 1.81, "in all three dimensions": 2.59}}, "path": {"about": "Structures and energies here are r²SCAN's as relaxed, before the final single points, and energies count from form A. A letter stands for all of a form's copies by symmetry, and a hop may be taken either way. Up to five of the lowest forms are listed, with those on the path. Other atoms than those named may lie well off their sites.", "forms": {"A": {"r2SCAN_energy_eV": 0.0, "is": "H between the sites. Nearest to the guest are 3 Ta at 1.76 Å."}, "B": {"r2SCAN_energy_eV": 1.81, "is": "H between the sites. Nearest to the guest are 1 N at 1.10 Å."}, "C": {"r2SCAN_energy_eV": 2.81, "is": "H 0.9 Å from a site of N. Nearest to the guest are 1 N at 1.05 Å and 3 Ta at 1.87 to 1.88 Å."}}, "hops": [{"hop": 1, "between": ["A", "A"], "largest_moves": "H by 2.9 Å", "r2SCAN_energies_along_it_eV": [0.0, 0.21, 0.97, 1.66, 1.81, 1.66, 0.97, 0.21, 0.0], "is_the_highest": true}], "a_sequence_of_hops_that_repeats": [1], "at_the_highest_saddle": "Nearest to the guest are 1 N at 1.10 Å."}, "r2SCAN_as_relaxed_by_sites_in_the_supercell_eV": {"96": 1.81}, "structures": {"about": "The cells are the host's r²SCAN ones. The atoms are those within 4.5 Å of the guest, in Å from it, as r²SCAN relaxed them. The saddle needn't lie beside the lowest form.", "space_group": "P-6m2 (187)", "conventional_cell_ang": [[2.936, 0.0, 0.0], [-1.468, 2.543, 0.0], [0.0, 0.0, 2.885]], "supercell_ang": [[0.0, -10.171, 0.0], [-8.808, 5.085, 0.0], [0.0, 0.0, -11.538]], "lowest_form": ["H 0.00 0.00 0.00", "Ta -1.53 -0.88 0.00", "Ta 1.53 -0.88 0.00", "Ta 0.00 1.76 0.00", "N 1.49 0.86 1.45", "N 1.49 0.86 -1.45", "N 0.00 -1.72 1.45", "N -1.49 0.86 1.45", "N 0.00 -1.72 -1.45", "N -1.49 0.86 -1.45", "Ta -1.47 -0.85 -2.89", "Ta -1.47 -0.85 2.89", "Ta 1.47 -0.85 -2.89", "Ta 1.47 -0.85 2.89", "Ta 0.00 1.70 -2.89", "Ta 0.00 1.70 2.89", "Ta 0.00 -3.40 0.00", "Ta -2.94 1.70 0.00", "Ta 2.94 1.70 0.00", "N 2.94 -1.70 -1.44", "N 2.94 -1.70 1.44", "N 0.00 3.39 -1.44", "N 0.00 3.39 1.44", "N -2.94 -1.70 -1.44", "N -2.94 -1.70 1.44", "Ta 0.00 -3.39 2.89", "Ta 0.00 -3.39 -2.89", "Ta -2.94 1.70 2.89", "Ta -2.94 1.70 -2.89", "Ta 2.94 1.70 -2.89", "Ta 2.94 1.70 2.89", "Ta 2.94 -3.40 0.00", "Ta -2.94 -3.40 0.00", "Ta -4.41 -0.85 0.00", "Ta 4.41 -0.85 0.00", "Ta -1.47 4.25 0.00", "Ta 1.47 4.25 0.00"], "highest_saddle": ["H 0.00 0.00 0.00", "N 0.96 0.55 0.00", "N -1.97 0.57 0.00", "N -0.49 -1.99 0.00", "Ta 0.99 -1.17 1.48", "Ta -0.52 1.44 1.48", "Ta 0.99 -1.17 -1.48", "Ta -0.52 1.44 -1.48", "Ta -1.97 -1.14 -1.45", "Ta -1.97 -1.14 1.45", "N 0.96 0.56 2.89", "N 0.96 0.56 -2.89", "N 2.43 -1.99 0.00", "N -0.51 3.10 0.00", "Ta 2.43 1.41 1.46", "Ta 2.43 1.41 -1.46", "N -1.97 0.56 2.89", "N -0.50 -1.99 2.89", "N -0.50 -1.99 -2.89", "N -1.97 0.56 -2.89", "N 3.89 0.56 0.00", "N 2.43 3.09 0.00", "N -3.43 -1.98 0.00", "Ta -0.50 -3.68 -1.44", "Ta -0.50 -3.68 1.44", "Ta -3.44 1.41 -1.44", "Ta -3.44 1.41 1.44", "N -0.51 3.11 2.89", "N 2.44 -1.99 2.89", "N -0.51 3.11 -2.89", "N 2.44 -1.99 -2.89", "Ta 0.97 3.95 1.44", "Ta 3.90 -1.14 1.44", "Ta 0.97 3.95 -1.44", "Ta 3.90 -1.14 -1.44"]}, "warnings_in_any_run_including_those_set_aside": {"cutoff_below_recommended": "The cutoff of 420 eV is below the recommended 500 eV.", "barrier_in_doubt": "The path is highest at an end point, so it has no barrier, to the accuracy of force_tolerance.", "neb_end_point": "The last end point is at least 1.444 eV higher than another geometry on the same side of the energy maximum, so the barrier from this end point is underestimated."}, "run_times": ["a stretch of the search, which is many r²SCAN relaxations and elastic bands, in our DFT code (97 atoms): 3,269 s on 16 vCPUs (AMD EPYC).", "r²SCAN single point, at the higher cutoff and on the finer mesh, in our DFT code, 2 runs (97 atoms): 274 to 283 s each on 16 vCPUs (AMD EPYC)."]}